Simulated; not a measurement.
{"formula": "CaLa2ScBi4", "space_group": "P2/m", "property": "plasma frequency and Fermi velocity", "method": {"name": "r²SCAN+rVV10", "program": "The DFT code and BoltzTraP2 26.3.1", "known_error": "In our tests on 28 metals, its plasma frequencies missed the measured ones by 13% in the median and were mostly too high, most of all in the magnets Fe and FeSn, at 1.7 and 2.6 times the measured."}, "notes": ["BoltzTraP2 interpolated the bands from 234 irreducible k-points. The sums over the Fermi surface are at 300 K, without spin–orbit coupling. The plasma frequency is Drude's, unscreened. All electrons are taken to have one mean free path λ, which isn't calculated. Correlations that make electrons heavier are left out."], "values": {"plasma_frequency_eV": 2.58, "rms_fermi_velocity_1e5_m_per_s": 4.29, "resistivity_times_mean_free_path_1e-16_ohm_m2": 34.8, "lowest_plasma_frequency_eV": 2.3, "highest_plasma_frequency_eV": 2.78, "resistivity_times_mean_free_path_along_best_axis_1e-16_ohm_m2": 30.1, "resistivity_times_mean_free_path_along_worst_axis_1e-16_ohm_m2": 43.5}, "structure": {"cell": {"a": 7.71, "b": 4.57, "c": 7.984, "beta": 109.78}, "sites": [["Ca", "1a", 0, 0, 0], ["La", "1e", 0.5, 0.5, 0], ["La", "1g", 0.5, 0, 0.5], ["Sc", "1f", 0, 0.5, 0.5], ["Bi", "2m", 0.2282, 0, 0.7335], ["Bi", "2n", 0.2344, 0.5, 0.2556]], "relaxed_in": "r²SCAN+rVV10", "starting_structure": "a calculated one from the Alexandria database"}, "ground_state": {"method": "r²SCAN+rVV10", "program": "dft", "energy_above_hull_meV_per_atom": 77, "magnetic_order": "none"}, "notes_on_the_results": {"notes": ["The plasma frequency is 2.78 eV at 5° from the normal to the bc plane, 2.62 along b and 2.30 at 5° from c, with a root mean square of 2.58. On their own k-mesh, these sums have 0.46 states per eV and atom at the Fermi level.", "The resistivity times λ is 30.1 × 10⁻¹⁶ Ω m² at 2° from the normal to the bc plane, 33.4 along b and 43.5 at 2° from c, with a harmonic mean of 34.8."]}, "run_times": {"this_property": ["r²SCAN+rVV10 single point with band energies, 3 runs (8 atoms, 168 k-points): from 12 s (bands at 234 k-points) to 22 s (bands at 320 k-points) on 16 vCPUs (AMD EPYC), summing to 47 s.", "BoltzTraP2, band interpolation and Boltzmann transport, 2 runs (8 atoms, 5 bands): 3 s (84 irreducible k-points) and 3 s (234 irreducible k-points) on 4 vCPUs (Intel Xeon).", "Together these used 13 vCPU-minutes."]}}